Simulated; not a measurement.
{"formula": "CeIrIn", "space_group": "P-62m", "property": "phonon-limited electrical resistivity", "method": {"name": "An attempt at harmonic phonons and their coupling to each spin's electrons by linear response in PBEsol, without spin–orbit coupling", "program": "dft", "known_error": "It leaves out magnons and disorder of the spins, and in our tests it gave 0.24 to 0.79 times the measured resistivities of seven magnets that are ordered at 300 K, and Fe's current a polarisation of 21%, against 77% measured in a film (arXiv:2412.20531), but no crystal in those tests has f electrons among its bands."}, "notes": ["It's in PBEsol since we don't run r²SCAN's linear response on magnets.", "The remaining notes are on the crystal's structure and ground state.", "r²SCAN leaves the 4f electron of trivalent Ce at the Fermi level, which can make an insulator a metal. A partly filled 4f shell has several states in r²SCAN, and a calculation can end in one that is up to 0.1 eV per atom above the lowest."], "caution": "The crystal's structure or ground state is in some doubt; see the notes after the results.", "structure": {"cell": {"a": 7.535, "c": 4.002}, "sites": [["Ce", "3f", 0.4129, 0, 0], ["Ir", "1a", 0, 0, 0], ["Ir", "2d", "1/3", "2/3", 0.5], ["In", "3g", 0.7496, 0, 0.5]], "relaxed_in": "r²SCAN", "starting_structure": "a calculated one from the Materials Project"}, "values": {"resistivity_300K_microohm_cm": null}, "ground_state": {"method": "r²SCAN", "program": "dft", "energy_above_hull_meV_per_atom": 0, "magnetic_order": "antiferromagnetic", "kind_of_order_is_decided_in_this_method": false}, "notes_on_the_results": {"notes": ["No value is given. PBEsol loses its moments, so the response would be of another state than the ground state's. Either state may be the real one. PBEsol treats the f electrons of Ce as ordinary band electrons, which is wrong where they are nearly localised.", "The remaining notes are on the crystal's structure and ground state.", "The magnetic order is undecided, since the lowest states are too close to rank with confidence. DFT often gives a metal weak moments that the real one lacks, so this one's may not be real.", "Spin–orbit coupling takes the ground state's largest spin moment from 0.45 to 0.26 μB."]}, "run_times": {"this_property": ["PBEsol single point, 2 runs (18 atoms): 50 s (3×3×3 k-mesh, spin-polarised) and 71 s (245 k-points) on 4 vCPUs (Intel Xeon).", "PBEsol single point (18 atoms, 245 k-points, spin-polarised): 54 s on 16 vCPUs (Intel Xeon).", "PBEsol relaxation (18 atoms, 5×5×5 k-mesh, 5 steps): 22 s on 16 vCPUs (AMD EPYC).", "Together these used 28 vCPU-minutes."]}}